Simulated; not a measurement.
{"formula": "Zr3Fe8Sn", "space_group": "R3m", "property": "electric field gradients and quadrupole couplings", "method": {"name": "r²SCAN", "program": "dft", "known_error": "In our tests on 74 crystals, none a known magnet or with a U, 83 quadrupole couplings lay typically 10% from the measured ones, but small ones can be far off, and in four salts with nearly degenerate d orbitals Fe's Mössbauer splittings were mostly 1.6 to 3 times too large."}, "notes": ["The gradients are for atoms at rest. Vzz is the tensor's principal value of largest size. A coupling is the size of eQVzz/h, for the isotope's tabulated quadrupole moment Q (Stone, IAEA, INDC(NDS)-0833, 2021). A site's number counts its element's sites in the structure's order.", "Spin–orbit coupling is left out, which can move the gradients at and beside Sn. In our tests it moved some heavy elements' by next to nothing, and Bi's in Bi₂Se₃ by over half.", "The gradients are those of the magnetic state, whose order, uneven filling of the orbitals or slight distortion can give a site a gradient or an asymmetry that the structure's symmetry forbids. Where it makes a site's atoms differ, the largest is given. An NQR line leaves out the hyperfine field of that order, which would split it.", "The remaining notes are on the crystal's structure and ground state.", "r²SCAN puts the magnetic metals Cr, Fe and Co too low in energy beside many of their compounds, so one that has been made can seem unstable, most of all where that element is among its competing phases.", "r²SCAN can give a metal moments that are too large, or that the real one lacks, and can choose the wrong order."], "caution": "Some of these results are doubtful; see the notes after them.", "structure": {"cell": {"a": 5.005, "c": 24.569}, "sites": [["Zr", "3a", 0, 0, 0], ["Zr", "3a", 0, 0, 0.1263], ["Zr", "3a", 0, 0, 0.503], ["Fe", "3a", 0, 0, 0.3137], ["Fe", "3a", 0, 0, 0.8135], ["Fe", "9b", 0.1663, 0.8337, 0.3974], ["Fe", "9b", 0.1675, 0.8325, 0.8963], ["Sn", "3a", 0, 0, 0.6269]], "relaxed_in": "r²SCAN", "starting_structure": "a calculated one from the Alexandria database"}, "values": {"sites": {"Zr1": {"Vzz_1e21_V_per_m2": -0.58, "asymmetry": 0.0, "Vzz_axis": "along c (towards a neighbouring Zr)", "isotope": "91Zr", "quadrupole_coupling_size_MHz": 2.48, "highest_NQR_line_MHz": 0.743}, "Zr2": {"Vzz_1e21_V_per_m2": -0.62, "asymmetry": 0.0, "Vzz_axis": "along c (towards a neighbouring Zr)", "isotope": "91Zr", "quadrupole_coupling_size_MHz": 2.64, "highest_NQR_line_MHz": 0.793}, "Zr3": {"Vzz_1e21_V_per_m2": 1.3, "asymmetry": 0.0, "Vzz_axis": "along c (towards a neighbouring Sn)", "isotope": "91Zr", "quadrupole_coupling_size_MHz": 5.54, "highest_NQR_line_MHz": 1.66}, "Fe1": {"Vzz_1e21_V_per_m2": -7.71, "asymmetry": 0.0}, "Fe2": {"Vzz_1e21_V_per_m2": -6.42, "asymmetry": 0.0}, "Fe3": {"Vzz_1e21_V_per_m2": -6.78, "asymmetry": 0.13}, "Fe4": {"Vzz_1e21_V_per_m2": -7.25, "asymmetry": 0.28}, "Sn": {"Vzz_1e21_V_per_m2": -1.6, "asymmetry": 0.0}}}, "ground_state": {"method": "r²SCAN", "program": "dft", "energy_above_hull_meV_per_atom": 36, "magnetic_order": "ferrimagnetic"}, "notes_on_the_results": {"notes": ["At Fe1, Fe2, Fe3, Fe4 and Sn, a coarser mesh of k-points may change the gradient by up to a quarter, or by 0.04 × 10²¹ V/m² where it is small."]}, "run_times": {"this_property": ["r²SCAN single point with electric field gradients, 2 runs (12 atoms, spin-polarised): 48 s (500 k-points) and 2.0 min (1,323 k-points) on 16 vCPUs (AMD EPYC)."]}}